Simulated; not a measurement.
{"fragment": "PH3", "formula": "PH3", "face": "IrSi(011)", "about": "Part of a network of reactions for the thermal atomic layer deposition of IrSi on itself. The slab was cut from the crystal at rev-vdW-DF2's lattice (a = 5.556, b = 3.295, c = 6.265 Å), and is 7.4 Å thick, with its lowest 50% of atoms held and Si outermost. In rev-vdW-DF2 it had the lowest surface energy, by only 1 to 3%, of 38 endings of 9 low-index faces that aren't polar, each in its smallest cell, at chemical potentials midway between those of the film's equilibria with its two neighbouring solids. In rev-vdW-DF2's tests of this slab with Cl, CO and an adatom, a finer k-mesh than the energies' moved an energy of adsorption by up to 0.03 eV (1.6%), and more held layers by 0.07 eV (4.1%), where the percentages are of those energies' mean size.", "method": "Plane-wave PAW DFT. rev-vdW-DF2 made the structures and vibrations, from starts that learned potentials proposed, and r²SCAN+rVV10, optB88-vdW and RPBE are single points on those structures. optB88-vdW is close kin to rev-vdW-DF2, so their agreement shows little, and RPBE has no dispersion, so it binds large fragments too weakly. A star marks what is adsorbed. Each fragment is alone in its cell on a clean face, where a film that grows is crowded and rough. Energies are electronic, with no zero-point energy unless they say so. The slab is Ir48Si48, with its lowest 48 atoms held, in a cell of 1.57 nm² by 22.5 Å, with a dipole correction. Its k-mesh is 2×2 shifted for structures and 2×2 shifted for energies, which are extrapolated from a Gaussian smearing of 0.2 eV. Each energy had a search for lower electronic states. rev-vdW-DF2's also tested for a magnet, and the other methods have spin only where it found one. Free molecules and solids were relaxed in rev-vdW-DF2 too, in cells and meshes of their own, and each method has one cutoff for them and the slab. Atoms count as bonded within 1.22 times the sum of their covalent radii plus 0.1 Å, and hollows of different stacking aren't told apart. Wavenumbers are with the slab held still, so by the reduced mass the stretch of a bond to one of its atoms is too low, by up to about half where that atom is much the lighter.", "search": "The learned potential PET-MAD relaxed 32 starts, which were made by docking it at random sites. It then tried 16 changes to the lowest. Another learned potential relaxed 96 more starts. DFT relaxed 3 of the proposed structures.", "known_errors": ["Against 9 binding energies of H, O and small molecules on Ru, Rh and Ir, derived from measurements, the mean absolute error was 0.33 eV (29% of the mean size) in rev-vdW-DF2, 0.49 (43%) in r²SCAN+rVV10, 0.33 (29%) in optB88-vdW and 0.29 (25%) in RPBE. In rev-vdW-DF2, all of them were too strong. RPBE's error is mostly that of NH₃ and two alkanes, which it binds too weakly or not at all. In rev-vdW-DF2, 7 differences between them of over 0.2 eV (0.61 on average) were 25% off, and 100% had the right sign. So rev-vdW-DF2 missed our pass mark (0.2 eV and 25%, with differences under 50% off and 85% right in sign). Trends between faces are barely tested. No measured case had a halogen, a precursor or a large ligand, or was on Mo or a compound.", "A random 75 early fragments were searched again, about three times as hard and from another seed. In rev-vdW-DF2 that found a state over 0.1 eV lower (3% of a mean formation energy) in 6 of them, by at most 0.8 eV. The larger ones among them had had about 50 to 65 starts on PET-MAD, where later ones have 112."], "adsorption_energy_eV": {"reaction": "PH3(g) → PH3*", "rev-vdW-DF2": -1.24, "r²SCAN+rVV10": -1.47, "optB88-vdW": -1.19, "RPBE": -0.66, "range": "0.81 eV, 71% of their mean size (0.28 eV without RPBE)", "signs": "agree"}, "desorption": {"about": "Whole, by detailed balance with an ideal gas, assuming that every collision sticks with no barrier, on 15 sites a nm². It may react sooner. The adsorbate's atoms vibrate harmonically on a rigid slab, with imaginary modes and those under 50 cm⁻¹ raised to that, which understates the entropy of what is loosely bound.", "°C": [200, 300, 400], "rev-vdW-DF2_zero_point_change_on_adsorbing_eV": 0.12, "free_energy_of_adsorption_at_10_Pa_eV": {"rev-vdW-DF2": [0.02, 0.26, 0.51], "r²SCAN+rVV10": [-0.21, 0.04, 0.28], "optB88-vdW": [0.07, 0.31, 0.55], "RPBE": [0.6, 0.85, 1.09]}, "log10_rate_constant_per_s": {"rev-vdW-DF2": [4.4, 6.4, 7.8], "r²SCAN+rVV10": [1.9, 4.4, 6.1], "optB88-vdW": [4.9, 6.8, 8.2], "RPBE": [10.6, 11.5, 12.2], "range": [8.7, 7.1, 6.1], "range_without_RPBE": [3.0, 2.4, 2.1]}}, "in_rev-vdW-DF2": {"bonded": "P to 1 Ir", "bonds_to_the_slab_Å": {"P1–Ir(s)": [2.26]}, "own_bonds_Å": {"P1–H2": 1.42, "P1–H3": 1.43, "P1–H4": 1.42}, "bader_charge_e": 0.28, "bader_charges_e": {"P1": 1.65, "H2": -0.45, "H3": -0.46, "H4": -0.46}, "work_function_eV": {"clean": 4.95, "with_it": 4.55}, "d_band_centre_of_the_bonded_atoms_when_clean_eV": -2.08, "largest_move_of_a_slab_atom_Å": 0.34, "wavenumbers_cm-1": "83 108 269 326 577 588 990 1052 1070 2282 2334 2346", "poses_and_their_eV_above_it_on_the_structures_mesh": [["P to 1 Ir", 0.0], ["P to 1 Si", 0.42]], "structure_Å": "P1 0.00 0.00 1.65; H2 -1.21 -0.53 2.18; H3 0.90 -0.46 2.66; H4 -0.11 1.36 2.06; Ir(s) 0.58 -0.44 -0.49"}, "run_times": ["a search for a fragment's poses with the learned potential PET-MAD (100 atoms): 119 s on 16 vCPUs (AMD EPYC).", "relaxations with a learned potential, and not DFT (100 atoms): 10 s on one shared H100.", "rev-vdW-DF2 relaxation of a slab, 4 runs (96 to 100 atoms): 55 to 171 s each on 16 vCPUs (AMD EPYC, Intel Xeon).", "rev-vdW-DF2 single point on a slab, with a search for lower electronic states, 3 runs (96 to 100 atoms): 24 to 241 s each on 16 vCPUs (AMD EPYC).", "r²SCAN+rVV10 single point on a slab, with a search for lower electronic states, 2 runs (96 to 100 atoms): 126 to 162 s each on 16 vCPUs (AMD EPYC).", "optB88-vdW single point on a slab, with a search for lower electronic states, 2 runs (96 to 100 atoms): 24 to 34 s each on 16 vCPUs (AMD EPYC).", "RPBE single point on a slab, with a search for lower electronic states, 2 runs (96 to 100 atoms): 22 s each on 16 vCPUs (AMD EPYC).", "rev-vdW-DF2 force constants of an adsorbate by finite differences in the DFT code (100 atoms): 470 s on 16 vCPUs (AMD EPYC)."]}